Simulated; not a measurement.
{"formula": "Co2FeF8", "space_group": "Fmm2", "property": "magnetic ground state among collinear orders", "method": {"name": "r²SCAN+U (U = 2.3 eV on Co and 2.5 eV on Fe)", "program": "dft", "known_error": "On oxides and halides with a U in our tests, it told rightly whether a magnet has a net moment or is an antiferromagnet in 158 of 184, missed measured ordered moments by 0.3 μB on average, and gave an order to 10 of 11 that really have none. Its competing phases and elements may have used any of our builds. Put on one zero, their energies agreed within 0.13 meV per atom in nine of ten, but about one magnetic run in fifty ended in another state."}, "notes": ["The moments are spins alone, and a site's is that within a sphere whose radius is about 0.4 of its atom's shortest bond.", "A label such as Co1 counts that element's sites, in the structure's order.", "In our tests on five chlorides and bromides, the gap in r²SCAN with a U was up to 1.5 eV too narrow. We have tested no fluoride, whose gap may be several eV too narrow.", "With a U, an order of the d orbitals can distort a crystal far more than it really does."], "caution": "Some of these results are doubtful; see the notes after them.", "values": {"magnetic_order": "antiferromagnetic", "kind_of_order_is_decided_in_this_method": true, "net_moment_μB_per_formula_unit": 0.0, "site_moments_μB": {"Co1": [3.1, -3.1], "Co2": [2.6, -2.6], "Fe": [4.02, -4.02], "F2": [0.11, -0.11], "F4": [0.1, -0.1]}, "list_of_orders": [{"order": "the ground state's order (spins opposed in none of the Co2–Fe pairs at 3.40 Å, all of the Co1–Fe pairs at 3.63 Å, all at 3.70 Å, none of the other Co1–Co2 pairs at 3.77 Å and all of the bridged Co1–Co2 pairs at 3.78 Å)", "energy_meV_per_magnetic_atom": -80}, {"order": "spins opposed in none of the Co2–Fe pairs at 3.40 Å, none of the Co1–Fe pairs at 3.63 Å, all at 3.70 Å, all of the other Co1–Co2 pairs at 3.77 Å and all of the bridged Co1–Co2 pairs at 3.78 Å", "energy_meV_per_magnetic_atom": -69}, {"order": "spins opposed in none of the Co2–Fe pairs at 3.40 Å, all of the Co1–Fe pairs at 3.63 Å, all at 3.70 Å, all of the other Co1–Co2 pairs at 3.77 Å and all of the bridged Co1–Co2 pairs at 3.78 Å", "energy_meV_per_magnetic_atom": -61}, {"order": "Co opposed to Fe (spins opposed in all of the Co2–Fe pairs at 3.40 Å, all of the Co1–Fe pairs at 3.63 Å, all at 3.70 Å, none of the other Co1–Co2 pairs at 3.77 Å and none of the bridged Co1–Co2 pairs at 3.78 Å)", "energy_meV_per_magnetic_atom": -60}, {"order": "parallel spins", "energy_meV_per_magnetic_atom": 0}]}, "structure": {"cell": {"a": 6.49, "b": 6.65, "c": 11.134}, "sites": [["Co", "4a", 0, 0, 0], ["Co", "4a", 0, 0, 0.3407], ["Fe", "4a", 0, 0, 0.6459], ["F", "8c", 0, 0.2098, 0.1235], ["F", "8c", 0, 0.2122, 0.8904], ["F", "8d", 0.1998, 0, 0.5039], ["F", "8d", 0.2332, 0, 0.7466]], "relaxed_in": "r²SCAN+U (U = 2.3 eV on Co and 2.5 eV on Fe)", "starting_structure": "a calculated one from the Open Quantum Materials Database"}, "ground_state": {"method": "r²SCAN+U", "program": "dft", "energy_above_hull_meV_per_atom": 62}, "notes_on_the_results": {"notes": ["By their coarse meshes of k-points, the list's energies can be several meV off.", "The crystal's relaxation began in space group I-4 with 11 atoms in the primitive cell, and didn't keep that symmetry.", "Spins are parallel out to 3.40 Å, and opposed in all of the Co1–Fe pairs at 3.63 Å and in all of the Co1–Co2 pairs at 3.70 Å. The spins form alternating (110) layers, 2.3 Å apart. The pairs that F bridges at over 140° are Co–F–Fe at 3.70 Å (143°) and 3.90 Å (175°), all opposed; and Co–F–Co at 3.77 Å (155°), all opposed.", "This is the lowest state found from 21 collinear starts. The list's distances and energies, per Co or Fe atom, are from rougher runs with fewer k-points, on the structure relaxed from parallel spins. With the two compared states relaxed and with the full k-points, this state lies 82 meV per Co or Fe atom below parallel spins. The list leaves out further states, from −58 up.", "The electrons with a U may settle in several states, and this is the lowest that a search found in this cell. The orbitals with a U have less symmetry than the starting structure, and the atoms were free to follow."]}}